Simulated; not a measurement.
{"formula": "Ti4InC2Te", "space_group": "P-6m2", "property": "relaxed structure and formation energy", "method": {"name": "r²SCAN", "program": "dft", "known_error": "On alloys and other crystals with few anions or none in our tests, it missed measured formation enthalpies by 0.05 eV per atom and volumes by 1.5% on average. Its competing phases and elements may have used any of our builds. Put on one zero, their energies agreed within 0.13 meV per atom in nine of ten, but about one magnetic run in fifty ended in another state."}, "notes": ["A learned potential took the relaxation's first steps, and DFT finished it. No distortion of lower symmetry was looked for, except any that an order of spins or orbitals brings, so the crystal may be unstable against one.", "The values with spin–orbit coupling rest on a further run, with no atom moved. All the others leave it out.", "The hull is built from a list of measured and predicted phases of these elements, in the same method. Most of those were relaxed by a learned potential and then loosely by DFT, which in a few left the potential's cell as it was.", "In our tests the cohesive energies of 22 transition metals missed by 0.4 eV per atom on average, and a compound carries its elements' errors in proportion.", "The states at the Fermi level are averaged over about 0.1 eV.", "A label such as Ti1 counts that element's sites, in the structure's order.", "Our list of phases has no other structure of this formula, so none was compared."], "values": {"formation_energy_eV_per_atom": -0.781, "energy_above_hull_meV_per_atom": 89, "cohesive_energy_eV_per_atom": 5.61, "band_gap_eV": 0.0, "states_at_fermi_level_per_eV_per_atom": 0.29, "unenhanced_sommerfeld_coefficient_mJ_per_K2_per_mol_of_atoms": 0.68, "density_g_per_cm3": 6.29, "volume_Å3_per_atom": 15.1, "magnetic_order": "none", "formation_energy_with_spin_orbit_eV_per_atom": -0.781, "band_gap_with_spin_orbit_eV": 0.0, "states_at_fermi_level_with_spin_orbit_per_eV_per_atom": 0.29, "dimensions_of_bonding": 3, "is_polar": false, "nearest_neighbours_Å": {"Ti–C": 2.15, "Ti–Te": 2.8, "Ti–In": 3.04}, "neighbours": {"Ti1": "3 C at 2.17 Å, 3 Te at 2.80 Å and 9 Ti (3 at 2.86 and 6 at 3.24 Å) [TiC₃Te₃ octahedron, angles 71 to 97°]", "Ti2": "3 C at 2.15 Å, 9 Ti (3 at 2.86 and 6 at 3.24 Å) and 3 In at 3.04 Å", "In": "6 Ti at 3.04 Å and 6 In at 3.24 Å [anticuboctahedron]", "C": "6 Ti (3 at 2.15 and 3 at 2.17 Å)", "Te": "6 Ti at 2.80 Å and 6 Te at 3.24 Å"}, "lowest_mixture_of_other_formulas": [{"formula": "Ti3InC2", "space_group": "P6_3/mmc", "share_of_atoms": 0.75, "formation_energy_eV_per_atom": -0.887, "structure_is_by_analogy": true}, {"formula": "Ti5Te4", "space_group": "I4/m", "share_of_atoms": 0.141, "formation_energy_eV_per_atom": -0.788, "structure_is_from": "the Materials Project"}, {"formula": "Ti3Te4", "space_group": "C2/m", "share_of_atoms": 0.109, "formation_energy_eV_per_atom": -0.864, "structure_is_from": "the Materials Project"}], "energy_above_that_mixture_meV_per_atom": 89}, "structure": {"cell": {"a": 3.241, "c": 13.284}, "sites": [["Ti", "2g", 0, 0, 0.3428], ["Ti", "2h", "1/3", "2/3", 0.1803], ["In", "1a", 0, 0, 0], ["C", "2i", "2/3", "1/3", 0.2604], ["Te", "1d", "1/3", "2/3", 0.5]], "relaxed_in": "r²SCAN", "before_relaxation": {"source": "a calculated one from the Open Quantum Materials Database", "space_group": "P-6m2", "cell": {"a": 3.245, "c": 13.33}, "sites": [["Ti", "2g", 0, 0, 0.3421], ["Ti", "2h", "1/3", "2/3", 0.1804], ["In", "1a", 0, 0, 0], ["C", "2i", "2/3", "1/3", 0.26], ["Te", "1d", "1/3", "2/3", 0.5]]}}, "notes_on_the_results": {"notes": ["Through its 3 C and 3 Te, Ti1 shares a face with 1 Ti, edges with 9 Ti, and corners with 9 Ti (Ti–C/Te–Ti 141 to 179°). Through its 3 C, Ti2 shares edges with 3 Ti, and corners with 9 Ti (Ti–C–Ti 98 to 179°). That count leaves out In.", "The formation energy is relative to ω-Ti (lower in r²SCAN than its usual form), tetragonal In, graphite and trigonal Te.", "No lower state came from starting with parallel spins."]}, "run_times": {"relaxation_and_ground_state": ["The learned potential PET-MAD, first guess at the structure, which DFT may not use (8 atoms): 15 s on 4 vCPUs (AMD EPYC).", "r²SCAN single point, 5 runs (8 atoms): from 9 s (98 k-points, spin-polarised) to 19 s (900 k-points) on 4 vCPUs (AMD EPYC), summing to 63 s.", "r²SCAN relaxation (8 atoms, 432 k-points, 6 steps): 20 s on 4 vCPUs (AMD EPYC).", "r²SCAN relaxation (8 atoms, 900 k-points, 5 steps): 12 s on 16 vCPUs (AMD EPYC).", "r²SCAN single point with band energies (8 atoms, 432 k-points, bands at 150 k-points): 23 s on 4 vCPUs (AMD EPYC).", "r²SCAN single point with density of states (8 atoms, 243 k-points, 1,944-point k-mesh for the density of states): 20 s on 4 vCPUs (AMD EPYC).", "r²SCAN+SOC single point with density of states (8 atoms, 243 k-points, 1,944-point k-mesh for the density of states): 19 s on 16 vCPUs (AMD EPYC).", "Together these used 18 vCPU-minutes."]}}